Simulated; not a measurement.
{"formula": "Bi2Te3", "space_group": "R-3m", "property": "the optical frequencies, with the atoms that move in each", "method": {"name": "lattice dynamics at Γ, starting from the crystal as relaxed in PBEsol", "program": "our DFT code", "run_in": "PBEsol", "as_run": ["Our DFT code calculated the vibrations at Γ by perturbation theory in PBEsol, for the relaxed crystal."], "in_general": "The harmonic frequencies at the zone centre of the primitive cell are calculated in the ground state's own method and magnetic order, for a metal or an insulator. They leave out the longitudinal shift, anharmonicity and the rest of the zone, so they can't show that a crystal is stable. Against 15 or more crystals' measurements, r²SCAN's and HSE06's highest frequency was typically 2 or 3% off, more if soft. Our DFT code gives the force constants, or VASP the forces on displaced atoms, from which our own scripts take them. The scripts impose the crystal's symmetry and the acoustic sum rule, and find the modes."}, "notes": ["Our DFT code calculated the vibrations at Γ by perturbation theory in PBEsol, for the relaxed crystal."], "structure": {"cell": {"a": 4.377, "c": 30.418}, "sites": [["Bi", "6c", 0, 0, 0.3997], ["Te", "3a", 0, 0, 0], ["Te", "6c", 0, 0, 0.2104]], "relaxed_in": "PBEsol", "starting_structure": "a measured one from the Crystallography Open Database"}, "values": {"lowest_optical_vibration_at_Γ_in_cm⁻¹": 40, "highest_vibration_at_Γ_without_the_longitudinal_shift_in_cm⁻¹": 139}, "notes_on_the_results": {"notes": ["Optical vibrations at Γ in cm⁻¹, each with the element that has the largest share of its kinetic energy: 40 (×2, 71% Bi), 60 (53% Bi), 69 (×2, 57% Te), 100 (×2, 95% Te), 104 (93% Te), 110 (×2, 71% Te), 130 (60% Te), 139 (53% Te). In a polar crystal these are the transverse frequencies.", "Each element's frequency in cm⁻¹, if one of its atoms moved in every primitive cell, all in step, with the other atoms held, as a root mean square over sites and directions: Bi 74 and Te 91. The root mean square of all the frequencies at Γ, with the three acoustic ones as zero, is 85 cm⁻¹."]}, "run_times": {"this_calculation": ["Our DFT code, PBEsol DFPT Γ-point phonons with their ground state, 2 runs (5 atoms): 63 s (338 k-points) and 3.5 min (968 k-points) on 16 vCPUs (Intel Xeon)."]}}